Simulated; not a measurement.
{"formula": "TbHP4O12", "space_group": "P2_1/c", "property": "orbital make-up of the electronic states", "method": {"name": "r²SCAN, with Löwdin's projections of the states", "program": "our DFT code", "known_error": "In our tests on 61 crystals, our DFT code and VASP agreed within 0.05 eV on a centre and 1 point on a share nine times in ten, but another choice of orbitals often changes a share by 10 to 60% of itself, and typically moves a centre by 0.1 eV, or by 0.3 for an early metal's d and 0.7 for a metal's p."}, "notes": ["Our DFT code projects the states on free atoms' orbitals, made orthogonal by Löwdin's method, and our own script averages over energy, so counts and shares are approximate.", "A shell's centre is the mean energy of the middle 80% of its filled states, over all its element's atoms, and its marks are the means around their 10% and 90% points. Its count includes its share of the bonds, so a formally empty shell has one too.", "What a shell has below the lowest energy that is counted, as in the 2s bands of N, O and F, is left out, so its count can be short.", "Energies are from the valence-band top, and states are counted down to −12 eV. A shell may have gaps between its marks, so its centre is a mean and needn't be a level. Weight in a distant band can pull a mark far out, and the centre too.", "The shares of the highest filled and the lowest empty state are means over any states that are degenerate with them. Those within 0.3 eV can differ, since a flatter band nearby can outweigh that state.", "The d shell of Tb is wide enough to take in part of the neighbours' states, so its weight in the filled states can be too high.", "The remaining notes are on the crystal's structure and ground state.", "Tb is calculated as trivalent, with its 4f electrons held in the core, so their moment and levels are left out. Its PAW file is pslibrary's, regenerated with an added f projector that was set by agreement with VASP.", "Tb's filled 4f level can really lie above the anions' bands, and narrow the gap greatly.", "The gap in r²SCAN is usually too narrow, unless a real 4f level lies inside it."], "caution": "Some of these results are doubtful; see the notes after them.", "structure": {"cell": {"a": 13.694, "b": 7.142, "c": 9.68, "beta": 101.39}, "sites": [["Tb", "4e", 0.23, 0.0577, 0.0601], ["H", "4e", 0.2898, 0.6378, 0.9461], ["P", "4e", 0.0941, 0.1022, 0.7121], ["P", "4e", 0.1122, 0.7128, 0.7949], ["P", "4e", 0.3995, 0.15, 0.8106], ["P", "4e", 0.4011, 0.6788, 0.1267], ["O", "4e", 0.0149, 0.6755, 0.8572], ["O", "4e", 0.0813, 0.619, 0.1876], ["O", "4e", 0.1156, 0.1414, 0.8664], ["O", "4e", 0.1347, 0.5497, 0.7106], ["O", "4e", 0.1628, 0.1697, 0.6225], ["O", "4e", 0.1912, 0.7269, 0.4174], ["O", "4e", 0.3342, 0.6846, 0.675], ["O", "4e", 0.3385, 0.0782, 0.9092], ["O", "4e", 0.3544, 0.5753, 0.9897], ["O", "4e", 0.3591, 0.2124, 0.2002], ["O", "4e", 0.4444, 0.5261, 0.2388], ["O", "4e", 0.4992, 0.729, 0.5948]], "relaxed_in": "r²SCAN", "starting_structure": "a measured one from the Crystallography Open Database"}, "values": {"filled_shells": {"Tb 5d": {"electrons_per_atom": 1.1, "centre_eV": -3.36, "lower_mark_eV": -5.7, "upper_mark_eV": -0.9}, "H 1s": {"electrons_per_atom": 0.4, "centre_eV": -7.27, "lower_mark_eV": -9.5, "upper_mark_eV": -4.2}, "P 3p": {"electrons_per_atom": 1.1, "centre_eV": -5.64, "lower_mark_eV": -9.9, "upper_mark_eV": -1.9}, "O 2p": {"electrons_per_atom": 5.0, "centre_eV": -2.8, "lower_mark_eV": -7.2, "upper_mark_eV": -0.5}}, "shares_within_0.3_eV_of_the_valence_band_top_percent": {"O 2p": 96, "P 3p": 1, "Tb 5d": 1, "the rest": 2}, "shares_within_0.3_eV_of_the_conduction_band_bottom_percent": {"O 2p": 6, "H 1s": 6, "Tb 5d": 1, "P 3p": 1, "the rest": 86}, "shares_of_the_highest_filled_state_percent": {"O 2p": 97, "P 3p": 1, "the rest": 2}, "shares_of_the_lowest_empty_state_percent": {"H 1s": 5, "O 2p": 4, "Tb 5d": 1, "the rest": 89}}, "ground_state": {"method": "r²SCAN", "program": "our DFT code", "energy_above_hull_meV_per_atom": 0, "magnetic_order_without_4f_moments": "none"}, "notes_on_the_results": {"notes": ["The rest of the states lies in shells that aren't named, such as most elements' outer s, or in no orbital, as between the atoms. At the conduction-band bottom it is so large that the named shells are a poor description. Most metals' empty p shells aren't projected on, so their neighbours' counts and shares take in part of that weight."]}, "run_times": {"this_property": ["Our DFT code, r²SCAN single point with density of states (72 atoms, 36 k-points, 240-point k-mesh for the density of states): 5.0 min on 16 vCPUs (AMD EPYC)."]}}